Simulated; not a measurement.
{"formula": "YbCu4Ag", "space_group": "F-43m", "property": "shifts of the vibrations at Γ with pressure", "method": {"name": "harmonic modes at Γ, from force constants by perturbation theory in r²SCAN, in cells with 2% less and more volume, with the shape and atoms relaxed", "program": "The DFT code, with our own scripts for the modes and their slopes", "known_error": "In our only test on a metal, Sb, the slope was nearly twice the measured one, while in 14 insulators without moments, half of 62 measured slopes, all under 10 cm⁻¹ per GPa, were met within 0.4."}, "notes": ["A Grüneisen parameter is −d ln ν/d ln V, and a slope is that times the frequency over the bulk modulus, both at zero pressure and 0 K.", "In our tests, two codes' Grüneisen parameters differed by up to 0.15 for lines above 170 cm⁻¹, and mostly by up to 0.4 for those from 90 to 150, and none under 90 was compared. For a line near 90 cm⁻¹ that pressure softens fast, they were −5.9 and −4.4.", "In our tests on 20 non-magnetic metals in r²SCAN, 1.5 times the k-points along each axis changed the highest line's Grüneisen parameter by 3% or less in 18, and by 10 and 14% in the other two.", "The k-points can move a metal's low modes far: in our tests a denser mesh raised one by half in one metal, and made a large imaginary one real in another.", "The values leave out spin–orbit coupling.", "The remaining notes are on the crystal's structure and ground state.", "r²SCAN binds trivalent Yb too weakly, by about 0.6 eV for each Yb atom beyond its usual error, and divalent YbCl₂ by 0.4, in our tests against measurement. It also puts Yb's filled 4f levels too high, which narrows the gap of a compound of divalent Yb or closes it."], "caution": "Some of these results are doubtful; see the notes after them.", "values": {"highest_mode_slope_cm-1_per_GPa": 5.9, "highest_mode_gruneisen_parameter": 2.32, "least_gruneisen_parameter_of_modes_from_50_cm-1": 0.8, "modes": [{"frequency_cm-1": 102, "symmetry": "T2", "allowed_in": "Raman and infrared", "gruneisen_parameter": 2.8, "slope_cm-1_per_GPa": 2.6, "kinetic_energy_and_motion": "Ag 64%, Cu 36%"}, {"frequency_cm-1": 122, "symmetry": "T2", "allowed_in": "Raman and infrared", "gruneisen_parameter": 1.8, "slope_cm-1_per_GPa": 2.0, "kinetic_energy_and_motion": "Yb 64%, Cu 21%, Ag 16%"}, {"frequency_cm-1": 122, "symmetry": "T1", "allowed_in": "neither Raman nor infrared", "gruneisen_parameter": 0.8, "slope_cm-1_per_GPa": 0.8, "kinetic_energy_and_motion": "Cu 100%"}, {"frequency_cm-1": 161, "symmetry": "E", "allowed_in": "Raman", "gruneisen_parameter": 2.4, "slope_cm-1_per_GPa": 3.6, "kinetic_energy_and_motion": "Cu 100%"}, {"frequency_cm-1": 202, "symmetry": "T2", "allowed_in": "Raman and infrared", "gruneisen_parameter": 2.37, "slope_cm-1_per_GPa": 4.3, "kinetic_energy_and_motion": "Cu 96%"}, {"frequency_cm-1": 278, "symmetry": "A1", "allowed_in": "Raman", "gruneisen_parameter": 2.32, "slope_cm-1_per_GPa": 5.9, "kinetic_energy_and_motion": "Cu 100%"}], "bulk_modulus_GPa": 110}, "structure": {"cell": {"a": 7.068}, "sites": [["Yb", "4a", 0, 0, 0], ["Cu", "16e", 0.6241, 0.6241, 0.6241], ["Ag", "4c", 0.25, 0.25, 0.25]], "relaxed_in": "r²SCAN", "starting_structure": "a calculated one from the Materials Project"}, "ground_state": {"method": "r²SCAN", "program": "dft", "energy_above_hull_meV_per_atom": 0, "magnetic_order": "none"}, "notes_on_the_results": {"notes": ["If it's really a metal, free electrons largely hide the infrared lines.", "A separate calculation of its harmonic spectrum, by frozen waves, found no imaginary mode at its own wavevectors.", "The remaining notes are on the crystal's structure and ground state.", "Spin–orbit coupling takes the ground state's density of states at the Fermi level from 0.71 to 1.09 per eV per atom. So large a change may come from a sharp peak, and is then unreliable."]}, "run_times": {"this_property": ["r²SCAN relaxation in a fixed cell, 3 runs (6 atoms, 1,024 k-points, 3 steps): 43 to 44 s each on 4 vCPUs (Intel Xeon), summing to 2.2 min.", "r²SCAN DFPT Γ-point phonons with their ground state, 3 runs (6 atoms, 1,024 k-points): 8.6 to 12 min each on 16 vCPUs (Intel Xeon), summing to 32 min.", "Together these used 8.7 vCPU-hours."]}}